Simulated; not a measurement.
{"formula": "MgBr2", "space_group": "P-3m1", "property": "electric field gradients and quadrupole couplings", "method": {"name": "r²SCAN+rVV10", "program": "dft", "known_error": "In our tests on 74 crystals, 83 quadrupole couplings of various elements lay typically 10% from the measured ones, and within 25% four times in five, though small ones can be far off."}, "notes": ["The gradients are for atoms at rest. Vzz is the tensor's principal value of largest size. A coupling is the size of eQVzz/h, for the isotope's tabulated quadrupole moment Q (Stone, IAEA, INDC(NDS)-0833, 2021).", "The remaining notes are on the crystal's structure and ground state.", "The gap of a halide in r²SCAN+rVV10 is typically 25 to 35% too narrow, by our tests."], "values": {"sites": {"Mg": {"Vzz_1e21_V_per_m2": 0.112, "asymmetry": 0.0, "isotope": "25Mg", "quadrupole_coupling_size_MHz": 0.539, "highest_NQR_line_MHz": 0.162}, "Br": {"Vzz_1e21_V_per_m2": -3.31, "asymmetry": 0.0, "Vzz_axis": "along c", "isotope": "79Br", "quadrupole_coupling_size_MHz": 24.7, "highest_NQR_line_MHz": 12.4}}}, "structure": {"cell": {"a": 3.828, "c": 6.262}, "sites": [["Mg", "1a", 0, 0, 0], ["Br", "2d", "1/3", "2/3", 0.2395]], "relaxed_in": "r²SCAN+rVV10", "starting_structure": "a calculated one from the Materials Project"}, "ground_state": {"method": "r²SCAN+rVV10", "program": "dft", "energy_above_hull_meV_per_atom": 0, "magnetic_order": "none"}, "notes_on_the_results": {"notes": ["By Löwdin's projections, Br's p orbital along the axis of Vzz holds 1.91 electrons, and the two across it 1.89 each on average. These counts move charge from anions to cations, so they compare only between sites with like neighbours, and to about 0.03 electron. In our tests an imbalance of under 0.2 electron followed the gradient poorly."]}, "run_times": {"this_property": ["r²SCAN+rVV10 single point with electric field gradients (3 atoms, 576 k-points): 4 s on 4 vCPUs (AMD EPYC).", "r²SCAN+rVV10 single point (3 atoms, 576 k-points): 4 s on 4 vCPUs (AMD EPYC).", "Together these used 32 vCPU-seconds."]}}